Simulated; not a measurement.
{"step": "CH3CC* → CH2CC* + H*", "face": "hexagonal MoSi₂(10-11)", "about": "Part of a network of reactions for the thermal atomic layer deposition of MoSi2 on itself. The slab was cut from the crystal at rev-vdW-DF2's lattice (a = 4.612, c = 6.600 Å), and is 6.8 Å thick, with its lowest 45% of atoms held and Si outermost. In rev-vdW-DF2 it had the lowest surface energy, by only 0.7%, of 24 endings of 6 low-index faces that aren't polar, each in its smallest cell, at chemical potentials midway between those of the film's equilibria with its two neighbouring solids. In rev-vdW-DF2's tests of this slab with Cl, CO and an adatom, a finer k-mesh than the energies' moved an energy of adsorption by up to 0.02 eV (1.5%), a wider cell (where the site was the same) by 0.02 eV (1.3%), and more held layers by 0.03 eV (2.0%), where the percentages are of those energies' mean size. The solid MoSi2 of a cycle's reactions is the usual form, against which this one's static energy is +0.028 eV an atom in rev-vdW-DF2. The film is taken to be this form of the crystal, though it may grow in another, or be amorphous.", "method": "Plane-wave PAW DFT in our DFT code. rev-vdW-DF2 made the structures and vibrations, from starts that learned potentials proposed, and r²SCAN+rVV10, optB88-vdW and RPBE are single points on those structures. optB88-vdW is close kin to rev-vdW-DF2, so their agreement shows little, and RPBE has no dispersion, so it binds large fragments too weakly. A star marks what is adsorbed. Each fragment is alone in its cell on a clean face, where a film that grows is crowded and rough. Energies are electronic, with no zero-point energy unless they say so. The slab is Mo18Si42, with its lowest 27 atoms held, in a cell of 1.07 nm² by 22.5 Å, with a dipole correction. Its k-mesh is 2×2 shifted for structures and 3×3 for energies, which are extrapolated from a Gaussian smearing of 0.2 eV. Each energy had a search for lower electronic states. rev-vdW-DF2's also tested for a magnet, and the other methods have spin only where it found one. Wavenumbers are with the slab held still, so by the reduced mass the stretch of a bond to one of its atoms is too low, by up to about half where that atom is much the lighter. Reactants and products are each at their lowest found, and apart, from runs that aren't among those timed here. Atoms count as bonded within 1.22 times the sum of their covalent radii plus 0.1 Å, and hollows of different stacking aren't told apart.", "search": "The learned potential PET-MAD began 18 scans and 40 guesses with the bonds half made, and refined the lowest, which it also tried at 24 other places. Another learned potential climbed from 32 copies of the lowest tops. DFT tried 1 of the lowest paths, and a lower one may exist. Moves between sites and conformers are taken to be faster than the step. One calculator jumped between all these structures, which is the likely cause of any warning on its trajectory's energy.", "known_errors": ["Against 15 barriers of small molecules on Ru, Rh, Ir and NiAl, derived from measurements (three are those of functionals that match molecular beams, one of them RPBE), the mean absolute error was 0.41 eV (46% of the mean size) in rev-vdW-DF2, 0.50 (55%) in r²SCAN+rVV10, 0.35 (39%) in optB88-vdW and 0.16 (18%) in RPBE. On average rev-vdW-DF2 put the 7 from the gas 0.56 eV (77%) too low, the 5 splittings on the surface 0.29 eV (31%) too low and the 3 recombinations 0.28 eV (22%) too high. In rev-vdW-DF2, 29 differences between them of over 0.2 eV (0.87 on average) were 58% off, and 86% had the right sign. So rev-vdW-DF2 missed our pass mark (0.2 eV and 25%, with differences under 50% off and 85% right in sign). RPBE met it. Trends between faces are barely tested. No measured case had a halogen, a precursor or a large ligand, or was on Mo or a silicide.", "A random 162 steps were searched again on PET-MAD alone, about three times as hard and from another seed. In rev-vdW-DF2 its top was over 0.1 eV lower (about 14% of a typical barrier) in 24, and that much higher in 11. Only 10 of the lower ones were converged saddles that lead to the products, and those were at most 0.5 eV lower.", "As a test of the program alone, VASP made r²SCAN+rVV10 single points on the same structures for 1099 steps of smaller fragments without spin. Its barriers differed from our DFT code's by a mean 0.004 eV (0.6% of their mean size), and by at most 0.03."], "outcome": "The top is a saddle that was converged on DFT's forces, with a negative curvature along its mode. DFT relaxations from its two sides gave the structures before and after it. Those could stop at 0.05 eV/Å, so either may be a shelf and no true minimum.", "top_above_the_reactants_eV": {"rev-vdW-DF2": 1.43, "r²SCAN+rVV10": 1.49, "optB88-vdW": 1.47, "RPBE": 1.56, "range": "0.13 eV, 9% of their mean size (0.06 eV without RPBE)"}, "reaction_energy_eV": {"rev-vdW-DF2": 0.68, "r²SCAN+rVV10": 0.69, "optB88-vdW": 0.64, "RPBE": 0.66, "range": "0.05 eV, 7% of their mean size (0.05 eV without RPBE)", "signs": "agree"}, "rates": {"about": "By transition-state theory, at kT/h over the highest in free energy of the top and the two sides, with no tunnelling, diffusion or count of equivalent paths. Where two fragments meet, a constant is per site, and is to be multiplied by both coverages. The adsorbate's atoms vibrate harmonically on a rigid slab, with imaginary modes and those under 50 cm⁻¹ raised to that, which understates the entropy of what is loosely bound.", "°C": [200, 300, 400], "forward": {"rev-vdW-DF2_zero_point_change_to_the_top_eV": -0.2, "rev-vdW-DF2_prefactor_over_the_top_at_300_°C_per_s": "5.9e+12", "log10_rate_constant_per_s": {"rev-vdW-DF2": [-0.4, 2.0, 3.6], "r²SCAN+rVV10": [-1.0, 1.5, 3.2], "optB88-vdW": [-0.8, 1.6, 3.3], "RPBE": [-1.8, 0.8, 2.6], "range": [1.4, 1.2, 1.0], "range_without_RPBE": [0.6, 0.5, 0.4]}}, "backward": {"rev-vdW-DF2_zero_point_change_to_the_top_eV": -0.07, "rev-vdW-DF2_prefactor_over_the_top_at_300_°C_per_s": "4.9e+12", "log10_rate_constant_per_s": {"rev-vdW-DF2": [5.4, 6.7, 7.6], "r²SCAN+rVV10": [4.9, 6.3, 7.3], "optB88-vdW": [4.6, 6.0, 7.1], "RPBE": [3.7, 5.3, 6.5], "range": [1.7, 1.4, 1.1], "range_without_RPBE": [0.8, 0.7, 0.5]}}}, "in_rev-vdW-DF2": {"apart": {"CH3CC*": "C to 1 Mo and 2 Si; C to 1 Mo and 1 Si", "CH2CC*": "C to 1 Mo and 2 Si; C to 1 Si", "H*": "H to 1 Mo and 1 Si"}, "along_the_path": {"before": {"eV_against_the_top_on_the_structures_mesh": -1.43, "parting_C3–H6_Å": 1.1, "bonded": "C to 1 Mo and 2 Si; C to 1 Mo and 1 Si"}, "top": {"eV_against_the_top_on_the_structures_mesh": 0.0, "parting_C3–H6_Å": 1.69, "bonded": "C to 1 Mo and 2 Si; C to 1 Mo and 1 Si; H to 1 Si"}, "after": {"eV_against_the_top_on_the_structures_mesh": -0.76, "parting_C3–H6_Å": 3.36, "bonded": "C to 1 Mo and 2 Si; C to 1 Si; H to 1 Mo and 1 Si"}}, "at_the_top": {"bonds_to_the_slab_Å": {"C1–Si(s)": [1.86, 1.89], "C1–Mo(s)": [2.26], "C2–Si(s)": [1.87], "C2–Mo(s)": [2.53], "H6–Si(s)": [1.82]}, "own_bonds_Å": {"C1–C2": 1.43, "C2–C3": 1.42, "C3–H4": 1.1, "C3–H5": 1.09}, "bader_charge_e": -2.54, "bader_charges_e": {"C1": -1.53, "C2": -0.75, "C3": -0.08, "H4": 0.04, "H5": 0.04, "H6": -0.27}, "work_function_eV": {"clean": 5.07, "with_it": 4.74}, "d_band_centre_of_the_bonded_atoms_when_clean_eV": -0.28, "largest_move_of_a_slab_atom_Å": 0.43, "wavenumbers_cm-1": "1194i 132 286 343 394 471 532 574 697 784 927 993 1015 1143 1293 1414 2991 3082", "structure_Å": "C1 0.00 0.00 0.17; C2 -1.30 0.47 0.54; C3 -1.55 1.58 1.40; H4 -0.70 2.15 1.80; H5 -2.43 1.55 2.05; H6 -2.38 2.72 0.48; Mo(s) -0.41 1.17 -1.72; Si(s) 0.51 -1.30 -1.06; Si(s) 1.59 1.02 0.13; Si(s) -2.71 -0.21 -0.49; Si(s) -4.13 2.62 -0.01"}}, "run_times": ["a search for a fragment's poses with the learned potential PET-MAD (66 atoms): 353 s on 16 vCPUs (AMD EPYC).", "a search for a step's saddles with the learned potential PET-MAD (66 atoms): 1,021 s on 16 vCPUs (Intel Xeon).", "rev-vdW-DF2 search for a saddle and its ends in our DFT code, with the learned potential PET-MAD choosing the steps, 2 runs (66 atoms): 337 to 349 s each on 16 vCPUs (AMD EPYC, Intel Xeon).", "rev-vdW-DF2 relaxation of a slab in our DFT code (60 atoms): 35 s on 16 vCPUs (Intel Xeon).", "rev-vdW-DF2 single point on a slab in our DFT code, with a search for lower electronic states, 3 runs (60 to 66 atoms): 17 to 202 s each on 16 vCPUs (AMD EPYC).", "r²SCAN+rVV10 single point on a slab in our DFT code, with a search for lower electronic states, 2 runs (60 to 66 atoms): 61 to 69 s each on 16 vCPUs (AMD EPYC).", "optB88-vdW single point on a slab in our DFT code, with a search for lower electronic states, 2 runs (60 to 66 atoms): 26 to 101 s each on 16 vCPUs (AMD EPYC, Intel Xeon).", "RPBE single point on a slab in our DFT code, with a search for lower electronic states, 2 runs (60 to 66 atoms): 34 to 41 s each on 16 vCPUs (AMD EPYC, Intel Xeon).", "searches for saddles and their ends with a learned potential, and not DFT (66 atoms): 18 s on one shared H100.", "rev-vdW-DF2 force constants of an adsorbate by finite differences in our DFT code (66 atoms): 395 s on 16 vCPUs (AMD EPYC)."]}